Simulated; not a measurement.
{"formula": "Sr2YSbO6", "space_group": "P2_1/c", "property": "lattice thermal conductivity", "of": {"temperature_K": 300}, "method": {"name": "the phonons' Boltzmann equation with three-phonon, four-phonon and isotope scattering, and wave-like tunnelling between branches, on forces from r²SCAN", "program": "The DFT code, phono3py 4.13 and FourPhonon 1.3, with our own scripts for the force constants", "known_error": "In our test of r²SCAN near 300 K on 44 crystals that are bonded in three dimensions, it lay typically 13% above single crystals' measured values and 50% above polycrystals', and one in ten was off by a factor of 2."}, "notes": ["The crystal is taken as perfectly ordered, and any mixing of its elements on one kind of site, as in a solid solution, would usually lower the conductivity, and greatly if their masses differ widely.", "The conductivity is a mean over directions, for the perfect lattice as it is at 0 K, whether or not that survives to this temperature.", "The force constants were fitted to the forces in 70 randomly displaced supercells, with Born charges found by perturbation theory with r²SCAN.", "The strongest bonds set the cubic forces' share, which says little of a loosely held atom.", "The carriers' medians are weighted by the heat that each mode carries, and that of the free path needn't be the product of the other two. These medians follow whichever modes still carry the heat, so more scattering can raise them.", "Branches are counted from the lowest at each wavevector.", "The phonons' mesh has 405 wavevectors, and a listed mode's share of the heat is that of all its equivalent wavevectors together. The modes nearest Γ also stand for the longer waves that the mesh misses, so their shares, and those of the lowest frequencies, depend on the mesh.", "Tunnelling between branches is in the conductivity, and is left out of the shares of the heat and of the medians.", "The grains' walls are taken to scatter every phonon. The values by axis within one grain have the bulk crystal's tunnelling.", "Wavevectors q are in the reciprocal axes of the conventional cell.", "The values leave out spin–orbit coupling.", "The remaining notes are on the crystal's structure and ground state.", "The gap in r²SCAN is typically 20 to 30% too narrow, by our tests."], "caution": "The crystal's structure or ground state is in some doubt; see the notes after the results.", "values": {"conductivity_W_per_m_K": 3.3, "conductivity_by_axis_W_per_m_K": {"a": 3.2, "b": 3.3, "c": 3.4}, "principal_conductivities_W_per_m_K": [3.2, 3.3, 3.5], "isotopically_pure_conductivity_W_per_m_K": 3.3, "conductivity_in_100_nm_grains_W_per_m_K": 2.4, "conductivity_by_axis_within_one_100_nm_grain_W_per_m_K": {"a": 2.4, "b": 2.3, "c": 2.5}, "frequency_below_which_heat_is_carried_in_100_nm_grains_cm-1": {"50%": 68, "90%": 228}, "percent_of_heat_by_the_lowest_three_branches_in_100_nm_grains": 61, "lattice_thermal_diffusivity_mm2_per_s": 1.4, "isochoric_heat_capacity_MJ_per_m3_K": 2.38, "heat_carriers": {"median_free_path_nm": 31, "median_speed_km_per_s": 3.1, "median_lifetime_ps": 8.9, "percent_of_heat_capacity_that_carries_half_the_heat": 0.41}, "frequency_below_which_heat_is_carried_cm-1": {"50%": 58, "90%": 182}, "percent_of_heat_by_frequency_cm-1": {"0 to 50": 39, "50 to 100": 37, "100 to 150": 8, "150 to 200": 7, "200 to 250": 3, "250 to 300": 1, "over 300": 5}, "percent_of_heat_by_branch": {"1": 24, "2": 22, "3": 26, "4": 1, "5": 2, "6": 0, "7 to 60": 24}, "modes_that_carry_the_most_heat": [{"branch": 3, "at": "q = (0, 1/9, 0)", "equivalent_wavevectors": 2, "frequency_cm-1": 40, "speed_km_per_s": 6.1, "lifetime_ps": 24, "percent_of_heat": 3.7}, {"branch": 3, "at": "q = (1/9, 0, −1/5)", "equivalent_wavevectors": 2, "frequency_cm-1": 47, "speed_km_per_s": 6.2, "lifetime_ps": 19, "percent_of_heat": 3.3}, {"branch": 3, "at": "q = (0, 0, 1/5)", "equivalent_wavevectors": 2, "frequency_cm-1": 54, "speed_km_per_s": 6.4, "lifetime_ps": 16, "percent_of_heat": 3.2}, {"branch": 3, "at": "q = (1/9, 1/9, −1/5)", "equivalent_wavevectors": 4, "frequency_cm-1": 62, "speed_km_per_s": 6.0, "lifetime_ps": 12, "percent_of_heat": 3.2}, {"branch": 3, "at": "q = (0, 1/9, 1/5)", "equivalent_wavevectors": 4, "frequency_cm-1": 66, "speed_km_per_s": 6.1, "lifetime_ps": 11, "percent_of_heat": 3.1}, {"branch": 3, "at": "q = (1/9, 0, 0)", "equivalent_wavevectors": 2, "frequency_cm-1": 49, "speed_km_per_s": 6.0, "lifetime_ps": 17, "percent_of_heat": 2.9}, {"branch": 3, "at": "q = (1/9, 1/9, 0)", "equivalent_wavevectors": 4, "frequency_cm-1": 66, "speed_km_per_s": 6.1, "lifetime_ps": 8.9, "percent_of_heat": 2.5}, {"branch": 1, "at": "q = (0, 1/9, 0)", "equivalent_wavevectors": 2, "frequency_cm-1": 23, "speed_km_per_s": 3.6, "lifetime_ps": 43, "percent_of_heat": 2.2}], "heat_capacity_weighted_anharmonic_linewidth_percent_of_frequency": 2.5, "cubic_forces_at_classical_thermal_displacements_percent_of_harmonic": 14, "four_phonon_percent_of_heat_carrying_phonons_scattering": 10, "tunnelling_percent_of_conductivity": 12}, "structure": {"cell": {"a": 5.814, "b": 5.865, "c": 10.07, "beta": 125.03}, "sites": [["Sr", "4e", 0.2583, 0.0328, 0.7505], ["Y", "2a", 0, 0, 0], ["Sb", "2d", 0.5, 0, 0.5], ["O", "4e", 0.1893, 0.0201, 0.2651], ["O", "4e", 0.2683, 0.7008, 0.039], ["O", "4e", 0.3438, 0.228, 0.0414]], "relaxed_in": "r²SCAN", "starting_structure": "a calculated one from the Materials Project"}, "ground_state": {"method": "r²SCAN", "program": "dft", "energy_above_hull_meV_per_atom": 0, "magnetic_order": "none"}, "notes_on_the_results": {"notes": ["The direction of the lowest principal value lies 5° from a.", "The conductivity would be 11% higher without four-phonon scattering, and unchanged in the relaxation-time approximation.", "Our own correction for the longest sound waves, which phono3py's mesh samples poorly, gives 16% of the conductivity.", "Tunnelling isn't calculated again for the mean values without four-phonon scattering, with one isotope of each element and in grains, but is held at 0.39 W/(m K).", "By the fitted force constants, the lowest optical mode at Γ is 93 cm⁻¹, with 66% of its kinetic energy on Sr, 13% on Sb and 13% on O; and the lowest mode of the waves that double the cell, at q = (0, 0, 1/2), is 65 cm⁻¹, with 45% of its kinetic energy on Sr, 19% on Sb, 18% on Y and 18% on O.", "A separate calculation of its harmonic spectrum, by frozen waves, found no imaginary mode at its own wavevectors.", "The remaining notes are on the crystal's structure and ground state.", "Learned potentials relaxed some other structures of this formula and put them higher, and DFT didn't calculate them, so one may still be lower."]}, "run_times": {"this_property": ["Drawing of randomly displaced supercells: 3 s on 4 vCPUs (Intel Xeon).", "r²SCAN single point, 66 runs: from 8 s (80 atoms, 4 k-points) to 48 s (100 atoms, 9 k-points) on 16 vCPUs (AMD EPYC), summing to 18 min.", "r²SCAN single point, 8 runs: from 17 s to 22 s (both of those: 60 atoms, 4 k-points) on 4 vCPUs (AMD EPYC), summing to 2.6 min.", "r²SCAN DFPT permittivity and Born charges with their ground state (20 atoms, 36 k-points, further k-points of its own for the field's response): 15 s on 16 vCPUs (AMD EPYC).", "phono3py and FourPhonon, phonon Boltzmann transport with three-phonon scattering and randomly sampled four-phonon processes, after a fit of force constants to given forces (20 atoms, 405 three-phonon q-points): 6.0 min on 16 vCPUs (Intel Xeon).", "Together these used 6.5 vCPU-hours."]}}